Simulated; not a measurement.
{"formula": "PbI2", "space_group": "P6_3mc", "property": "piezoelectric response", "method": {"name": "r²SCAN+rVV10, from the Berry phases and stresses of strained cells, the Born charges and the vibrations at Γ, at 0 K, with the response to a field in r²SCAN", "program": "dft", "known_error": "In our tests of r²SCAN on three crystals like wurtzite, d₃₃ was 2 to 20% from the measured one, and a soft crystal's coefficients, or those whose electrons' and atoms' parts largely cancel, can be much further off."}, "notes": ["The coefficients are the independent ones of one domain, in Voigt's notation, with x along a and y in the plane of a and b. e is for a held strain, and d for a free crystal. Both change sign in the inverted crystal.", "The values leave out spin–orbit coupling.", "The remaining notes are on the crystal's structure and ground state.", "Without spin–orbit coupling, the gap in r²SCAN+rVV10 of a halide of Tl or Pb is typically about 10% too narrow.", "With spin–orbit coupling a gap in r²SCAN+rVV10 is usually too narrow, so it needn't be nearer the real one than the gap without."], "caution": "Some of these results are doubtful; see the notes after them.", "values": {"largest_longitudinal_e_C_per_m2": 0.06, "largest_longitudinal_d_pC_per_N": 4.3, "largest_shear_d_pC_per_N": 11.1, "size_of_hydrostatic_d_pC_per_N": 0.3, "largest_longitudinal_g_mV_m_per_N": 32.5, "largest_thickness_coupling_k2_percent": 0.1, "largest_shear_thickness_coupling_k2_percent": 0.4, "largest_clamped_film_e31f_C_per_m2": 0.07, "largest_harvesting_figure_GPa": 0.04, "e_C_per_m2": {"e15": 0.07, "e31": 0.01, "e33": 0.0}, "d_pC_per_N": {"d15": 11.1, "d31": 0.3, "d33": -0.3}, "elastic_constants_GPa": {"C11": 26.1, "C12": 10.7, "C13": 9.3, "C33": 19.3, "C44": 6.3}}, "structure": {"cell": {"a": 4.559, "c": 14.138}, "sites": [["Pb", "2b", "1/3", "2/3", 0], ["I", "2a", 0, 0, 0.1331], ["I", "2b", "1/3", "2/3", 0.3669]], "relaxed_in": "r²SCAN+rVV10", "starting_structure": "a measured one from the Crystallography Open Database"}, "ground_state": {"method": "r²SCAN+rVV10", "program": "dft", "energy_above_hull_meV_per_atom": 0, "magnetic_order": "none"}, "notes_on_the_results": {"notes": ["The longitudinal e is largest in size along any direction 55° from c, at +0.06 C/m². Of that, +0.01 comes from the electrons with the atoms held, and +0.05 from the atoms' shifts.", "A plate's most nearly longitudinal thickness vibration has a coupling k² of up to 0.1%, with the plate's normal along any direction 46° from c. Along it, the static permittivity with the cell held is 13.8, and the stiffness against stretching is 22 GPa. A shear thickness vibration's k² is up to 0.4%, with the normal along any direction normal to c. Its motion is along (x, y, z) = (0.00, 0.00, 1.00) if the normal lies along x, with an e of 0.07 C/m² in size and a stiffness at zero field of 6.3 GPa. The static permittivity along that normal is 21.5.", "In a film that its substrate holds in the plane, the transverse coefficient e₃₁,f, which is the charge on its faces for a stretch in the plane, is up to 0.07 C/m² in size, with the film's normal along any direction 53° from c. With that normal, e₃₁,f is −0.07 C/m² for a stretch along (x, y, z) = (−0.60, 0.00, 0.80) if the normal lies between x and z, against −0.02 for one across that. Of the −0.07, −0.01 comes from the electrons with the atoms held, and −0.06 from the atoms' shifts, to which the vibration at 60 cm⁻¹ (55% Pb and 45% I, by kinetic energy) gives −0.09. The harvesting figure e₃₁,f²/ε is under 0.1 GPa.", "In size, the largest longitudinal d is 4.3 pC/N, along any direction 55° from c. The largest voltage coefficient g of a plate with electrodes on its faces, which is d over the free crystal's permittivity, both along its normal, is 32.5 mV m/N, along any direction 44° from c. The largest shear coefficient of any cut is 11.1 pC/N in size, with the field along any direction normal to c, and the shear in a plane that contains the field. The hydrostatic coefficient, which is the polarisation that an equal pressure on all sides gives, is 0.3 pC/N in size. For a field along the polar axis, in whichever sense gives the larger result, the least of the three principal strain coefficients is −0.3 pC/N. That is no further from zero than its error of 0.8 pC/N, so its sign isn't settled.", "No total e here reaches 0.1 C/m², and two programs' values can differ by 0.02 C/m², so e and the figures that follow from it are rough.", "The lowest vibration at Γ, at 15 cm⁻¹, is too near zero to tell whether the crystal would distort."]}, "run_times": {"this_property": ["r²SCAN+rVV10 finite-difference Γ-point phonons with their ground state (6 atoms, 72 k-points): 30 s on 16 vCPUs (Intel Xeon).", "r²SCAN DFPT permittivity and Born charges with their ground state (6 atoms, 72 k-points, further k-points of its own for the field's response): 35 s on 4 vCPUs (Intel Xeon).", "r²SCAN+rVV10 single point with Berry-phase polarisation, 5 runs (6 atoms, 72 k-points): 14 to 32 s each on 4 vCPUs (Intel Xeon), summing to 1.8 min.", "Together these used 18 vCPU-minutes."]}}